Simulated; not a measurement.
{"formula": "C7H17EuO11", "space_group": "P-1", "property": "refractive index and optical absorption", "method": {"name": "r²SCAN+rVV10 by independent particles, moved to HSE06's gap, without excitons, local fields, phonons or spin–orbit coupling", "program": "dft", "known_error": "We have no test on magnets, and in our tests on 54 other crystals with direct gaps over 1.2 eV, it missed the refractive index measured below the gap by 3% on average."}, "notes": ["Spin–orbit coupling, which is left out, splits a partly filled f shell, and may change the gap and this spectrum markedly.", "The onsets share the error of HSE06's gap. We have no test on trivalent europium, whose empty 4f level may set the gap, and in our tests on three chalcogenides of divalent europium, whose gaps start from 4f levels, HSE06 was 1 to 1.5 eV narrower than the measured gap.", "Coordinates of k are in the reciprocal axes of the conventional cell.", "The remaining notes are on the crystal's structure and ground state.", "r²SCAN puts Eu's filled 4f levels too high, which narrows the gap of a compound of divalent Eu or closes it, and its volume can be 5% too small. It also binds trivalent Eu too weakly, by about 0.6 eV for each Eu atom beyond its usual error, in our test against measurement.", "Beside the open 4f shell of trivalent Ce, Eu or Yb, the gap in r²SCAN+rVV10 usually opens at the 4f levels, and was 4 to 8 times too narrow in our tests on five oxides.", "r²SCAN+rVV10 can choose the wrong magnetic order, or give one to a crystal that really has none."], "caution": "Some of these results are doubtful; see the notes after them.", "values": {"refractive_index_at_long_wavelengths": 1.58, "electronic_permittivity": 2.5, "refractive_index_at_589_nm": 1.61, "refractive_index_at_589_nm_by_polarisation": {"at 34° from c": 1.54, "at 28° from a": 1.59, "at 35° from b": 1.68}, "birefringence_at_long_wavelengths": 0.121, "birefringence_at_589_nm": 0.14, "abbe_number": 22, "onset_of_direct_absorption_at_1_per_μm_eV": 3.17, "onset_above_band_gap_eV": 0.0, "onset_of_direct_absorption_at_10_per_μm_eV": 3.2, "direct_absorption_at_589_nm_per_μm": 0, "efficiency_of_an_ideal_solar_cell_0.5_μm_thick_by_direct_absorption_percent": 2.9}, "structure": {"cell": {"a": 8.046, "b": 8.876, "c": 9.813, "alpha": 86.13, "beta": 72.54, "gamma": 67.62}, "sites": [["Eu", "2i", 0.0689, 0.2869, 0.0979], ["H", "2i", 0.0816, 0.5178, 0.619], ["H", "2i", 0.0936, 0.3444, 0.4095], ["H", "2i", 0.0681, 0.795, 0.448], ["H", "2i", 0.1533, 0.955, 0.4098], ["H", "2i", 0.2046, 0.9333, 0.9886], ["H", "2i", 0.2107, 0.2233, 0.587], ["H", "2i", 0.224, 0.5444, 0.2838], ["H", "2i", 0.244, 0.0401, 0.8597], ["H", "2i", 0.3451, 0.2954, 0.4716], ["H", "2i", 0.3379, 0.8314, 0.1645], ["H", "2i", 0.3564, 0.8523, 0.6766], ["H", "2i", 0.3836, 0.6708, 0.709], ["H", "2i", 0.413, 0.5271, 0.1318], ["H", "2i", 0.4089, 0.2239, 0.2237], ["H", "2i", 0.4329, 0.6107, 0.4052], ["H", "2i", 0.4824, 0.1002, 0.0984], ["H", "2i", 0.4647, 0.7981, 0.3711], ["C", "2i", 0.039, 0.0302, 0.7], ["C", "2i", 0.1171, 0.8679, 0.363], ["C", "2i", 0.1509, 0.6539, 0.1011], ["C", "2i", 0.2757, 0.6134, 0.1961], ["C", "2i", 0.298, 0.7581, 0.2529], ["C", "2i", 0.3547, 0.3865, 0.7912], ["C", "2i", 0.4579, 0.6946, 0.3219], ["O", "2i", 0.0119, 0.3726, 0.3469], ["O", "2i", 0.0185, 0.9117, 0.77], ["O", "2i", 0.0738, 0.5568, 0.0896], ["O", "2i", 0.1248, 0.7798, 0.0298], ["O", "2i", 0.1853, 0.0626, 0.6791], ["O", "2i", 0.2153, 0.3206, 0.5324], ["O", "2i", 0.2576, 0.0176, 0.9556], ["O", "2i", 0.263, 0.5381, 0.7878], ["O", "2i", 0.306, 0.2949, 0.8841], ["O", "2i", 0.3647, 0.1774, 0.1604], ["O", "2i", 0.4528, 0.7433, 0.6746]], "relaxed_in": "r²SCAN+rVV10", "starting_structure": "a measured one from the Crystallography Open Database"}, "ground_state": {"method": "r²SCAN+rVV10", "program": "dft", "energy_above_hull_meV_per_atom": 60, "magnetic_order": "ferromagnetic", "kind_of_order_is_decided_in_this_method": false}, "notes_on_the_results": {"notes": ["Every transition is moved up by 2.49 eV, which makes the least direct gap 3.17 eV, as in HSE06. That is also its band gap.", "The transition across r²SCAN+rVV10's least direct gap, at the zone-boundary point k = (0, 0.5, −0.5), is forbidden or nearly so: its Kane energy 2|p|²/m is under 0.01 eV. No transition at that point up to 3.0 eV higher has a mean Kane energy of 1 eV. But absorption is strong just above that gap, so the transition across the least direct gap doesn't describe the edge.", "The polarisations' onsets lie close together: their spread, from where one reaches 1 per μm to where all do, is 0.07 eV.", "Up to 10 eV, the mean ε₂, smoothed by 0.1 eV, has peaks of 0.62 at 3.3 eV and 1.5 at 9.6 eV.", "Sunlight (AM1.5G) offers 1.1 mA/cm² above the band gap of 3.17 eV, of which a film 500 nm thick on a mirror, with no reflection at its front, absorbs 1.1. With only the radiative loss of a perfect absorber with that gap, a film's efficiency would be 2.9%. That is as uncertain as the absorption near the edge.", "The shift exceeds the gap that it corrects, so the strength of the absorption near the edge is uncertain. Where that absorption is strong, the index is uncertain too, even at long wavelengths. In a magnet one shift for all transitions is crude, and those within an ion's own shell, which colour many such crystals, are missing. Local fields would lower the index and the absorption most for light polarised perpendicular to its layers. In our tests on four layered semiconductors, that index less the one within the layers was 0.2 to 0.6 too high, so a large birefringence may be half the real one, and a small one many times too small or of the wrong sign. r²SCAN+rVV10 misplaces the f levels of Eu, so the transitions from or to them are unreliable.", "The remaining notes are on the crystal's structure and ground state.", "Its Eu has a moment of about 6 μB, which marks it as trivalent, or nearly so. The real trivalent ion has no moment in its ground state, since its orbital moment, which is left out here, cancels its spin. r²SCAN+rVV10 also puts its one empty majority-spin 4f level at or just above the Fermi level, which closes any real gap or makes it far too narrow.", "The magnetic order is undecided, since the lowest states are too close to rank with confidence."]}, "run_times": {"this_property": ["HSE06 single point with band energies (72 atoms, 12 k-points, bands at 8 k-points, spin-polarised): 1.9 min on 32 vCPUs (AMD EPYC).", "r²SCAN+rVV10 single point with independent-particle optics (72 atoms, 80 k-points, 184 empty bands, k·p interpolation between the k-points, spin-polarised): 25 min on 32 vCPUs (Intel Xeon).", "r²SCAN+rVV10 single point with independent-particle optics (72 atoms, 80 k-points, 1 k-point for the optics, 108 empty bands, spin-polarised): 7.3 min on 16 vCPUs (AMD EPYC).", "Together these used 16 vCPU-hours."]}}